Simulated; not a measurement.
{"formula": "BaWO4", "space_group": "P2_1/c", "property": "point defect", "of": {"defect": "Nb on W's site", "site": ["W", "4e", 0.0112, 0.1563, 0.4186]}, "method": {"name": "HSE06 supercell at one k-point, with the atoms held where r²SCAN left them after a search in PBEsol, and corrected for its size", "program": "VASP 6.6.1, with our DFT code for the band gap and the permittivities, and pydefect 0.10.1 for the correction", "known_error": "Only two deep acceptors' levels were checked, which were 0.06 and 0.13 eV deeper than measured."}, "notes": ["Where Nb has a partly filled d or f shell, its levels are less sure, since its structures and spins come from semilocal functionals, and a hybrid too can misplace such a shell.", "This Nb has no valence electron left to give once the defect's charge is −1, so at +1 the further holes are on the host's atoms. Only the nearest neighbours are listed, so longer bonds may be left out.", "In such a compound of W, HSE06's gap may be too wide as well as too narrow, and the levels' depths err with it.", "The remaining notes are on the crystal's structure and ground state.", "A real form can lie above another if it is made at high pressure or temperature. DFT can also misrank two forms, as r²SCAN puts rutile above anatase, and hcp Co above bcc.", "In a wide-gap oxide of Ti, V, Nb, Ta, Mo or W, the gap in r²SCAN is typically 0 to 15% below the measured edge of absorption, by our tests."], "caution": "Some of these results are doubtful; see the notes after them.", "structure": {"cell": {"a": 7.513, "b": 7.168, "c": 14.758, "beta": 116.23}, "sites": [["Ba", "4e", -0.0002, 0.1539, 0.1574], ["Ba", "4e", 0.4969, 0.5633, 0.8536], ["W", "4e", 0.0112, 0.1563, 0.4186], ["W", "4e", 0.4269, 0.5546, 0.5838], ["O", "4e", 0.1237, 0.0736, 0.5746], ["O", "4e", 0.1437, 0.7515, 0.7056], ["O", "4e", 0.1606, 0.1358, 0.974], ["O", "4e", 0.1779, 0.0232, 0.3875], ["O", "4e", 0.2235, 0.7264, 0.5465], ["O", "4e", 0.3797, 0.0856, 0.1718], ["O", "4e", 0.374, 0.1885, 0.83], ["O", "4e", 0.4223, 0.635, 0.4464]], "relaxed_in": "r²SCAN", "starting_structure": "a calculated one from the Materials Project"}, "values": {"host_band_gap_eV": 5.13, "stable_charges": [2, 1, -1], "transition_levels": [{"charges": "+2/+1", "above_valence_band_eV": 1.01, "below_conduction_band_eV": 4.13}, {"charges": "+1/-1", "above_valence_band_eV": 1.38, "below_conduction_band_eV": 3.75}]}, "ground_state": {"method": "r²SCAN", "program": "our DFT code", "energy_above_hull_meV_per_atom": 35, "magnetic_order": "none"}, "notes_on_the_results": {"notes": ["Charges from +3 to −1 were calculated, in a supercell of 96 atoms whose images lie 10.4 Å apart. There, at one mean-value k-point, away from Γ, VASP relaxed 16 defect structures with PBEsol, and then, with r²SCAN, the best at each charge that the defect held. A relaxation stops, often at its first step in the second functional, once it is predicted to gain under 4 meV more in the first or 8 meV in the second, and that gain is counted. One that runs out of steps may have up to 50 meV left. The size correction (after Kumagai and Oba) uses a static permittivity of 13.5 to 18.4 by axis. Of two sites it is on the one that is lowest at a charge of −1, by 0.04 eV in PBEsol. Its other charges were started only there, and on another site its levels may differ.", "VASP then ran HSE06 on four of the defect's structures and on the perfect cell, with the atoms held. Those are the states that were stable in r²SCAN or might become so, with any other spin that lay lowest in PBEsol but that neither of the two could hold, and the hybrid hasn't tested any other charge. The valence-band top is the perfect cell's highest level, moved by r²SCAN's step from its k-point to the true top, and the gap of 5.1 eV is HSE06's by our DFT code. These values leave out spin–orbit coupling, which narrows the ground state's gap by 0.06 eV.", "As the Fermi level rises through the gap, the defect's charge goes from +2 to +1, then −1. (+2/+1) lies 1.01 eV above the valence-band top and 4.13 eV below the conduction-band bottom. (+1/−1) lies 1.38 eV above the valence-band top and 3.75 eV below the conduction-band bottom. It takes more than one electron at once (negative U), and there the charge 0 lies 0.13 eV higher.", "Counting from the valence-band top, the study from r²SCAN's energies, in the same gap, has (+2/+1) at 0.93 eV; (+1/0) at 1.16 eV; (0/−1) at 1.32 eV.", "At a charge of −1, it has 6 O at 1.87 to 2.29 Å, where W had 6 O at 1.79 to 2.21 Å. At a charge of +1, it has 6 O at 1.86 to 2.06 Å, where W had 5 O at 1.79 to 2.15 Å, and lies 0.4 Å off the site, and 2 O atoms have moved 0.7 to 0.8 Å off their sites, and two O have formed a bond of 1.52 Å. At a charge of +2, with one unpaired electron and 94% of the atoms' spin on two O, it has 6 O at 1.85 to 2.24 Å, where W had 5 O at 1.79 to 2.15 Å, and lies 0.6 Å off the site, and one O atom has moved 1.0 Å off its site, and two O have formed a bond of 1.35 Å.", "At a charge of +2, HSE06 leaves a force of 1.0 eV/Å, net of any in the perfect cell, on an atom, so that state might gain up to some tenths of an eV by relaxing.", "The remaining notes are on the crystal's structure and ground state.", "The crystal lies 35 meV per atom above another structure of this formula, one from the Materials Project in space group I4_1/a."]}, "run_times": {"this_property": ["Our DFT code, r²SCAN single point (48 atoms, 18 k-points): 12 s on 16 vCPUs (AMD EPYC).", "Our DFT code, HSE06 single point with band energies (48 atoms, 8 k-points, bands at 1 k-point): 2.3 min on 32 vCPUs (AMD EPYC).", "Our DFT code, r²SCAN single point with band energies (48 atoms, 32 k-points, bands at 4 k-points): 16 s on 16 vCPUs (AMD EPYC).", "Our DFT code, r²SCAN DFPT Γ-point phonons, permittivity and Born charges with their ground state (48 atoms, 18 k-points, further k-points of its own for the field's response): 4.6 min on 16 vCPUs (AMD EPYC).", "pydefect, finite-size charge corrections, 20 runs: 2 to 5 s each on 4 vCPUs, summing to 59 s.", "Its runs, timed or not, include those on the perfect crystal, and the semilocal search for the defect's structures."]}}